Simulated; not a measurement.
{"formula": "Y2MgS4", "space_group": "Cmc2_1", "property": "large polarons", "method": {"name": "r²SCAN, by Fröhlich's model and Feynman's solution of it, from the band masses, the Born charges and the vibrations at Γ", "program": "dft", "known_error": "In our tests on six simple semiconductors and halides, the electrons' coupling lay within 20% of the value that follows from measurements in five (listed by Devreese, arXiv:cond-mat/0004497) and was half of it in CuCl (whose measured phonon we took from memory), and holes, edges of d or f bands and compounds of Pb, Bi or Po weren't tested."}, "notes": ["Masses are in electron masses, at the polar phonons' energy from each band edge, and α is the Fröhlich coupling. The model leaves out short-range forces, which can trap a carrier whatever its α.", "Here k is in the reciprocal vectors of the cell that is given.", "The remaining notes are on the crystal's structure and ground state.", "The gap in r²SCAN is typically 20 to 30% too narrow, by our tests."], "caution": "The crystal's structure or ground state is in some doubt; see the notes after the results.", "structure": {"cell": {"a": 3.784, "b": 12.481, "c": 12.851}, "sites": [["Y", "4a", 0, 0.1184, 0], ["Y", "4a", 0, 0.3612, 0.2028], ["Mg", "4a", 0, 0.3751, 0.8394], ["S", "4a", 0, 0.013, 0.7903], ["S", "4a", 0, 0.2604, 0.3896], ["S", "4a", 0, 0.2901, 0.6504], ["S", "4a", 0, 0.4633, 0.0177]], "relaxed_in": "r²SCAN", "starting_structure": "a calculated one from the Materials Project"}, "values": {"electron_frohlich_coupling": 1.47, "electron_polaron_binding_meV": 61, "electron_polaron_mass_m_e": 0.68, "hole_frohlich_coupling": 1.82, "hole_polaron_binding_meV": 77, "hole_polaron_mass_m_e": 1.1, "mean_longitudinal_polar_phonon_meV": 41}, "ground_state": {"method": "r²SCAN", "program": "dft", "energy_above_hull_meV_per_atom": 20, "magnetic_order": "none"}, "notes_on_the_results": {"notes": ["ε∞ is 5.94 and ε₀ is 16.6, and 1/ε∞ − 1/ε₀, as a mean over directions, is 0.108. The longitudinal polar modes that screen most lie between 33 and 46 meV.", "Electrons, at the zone-boundary point k = (0, 1, 0): the conductivity mass is 0.51, and α uses ⟨√m⟩² = 0.53. Summed over the polar modes, α is 1.47, and with a mean phonon of 41 meV the length √(ħ/2mω) is 13.3 Å. The polaron is bound by 60.6 meV, and its mass is 0.68.", "Holes, at a point near k = (0.1, 0, 0): the conductivity mass is 0.77, and α uses ⟨√m⟩² = 0.84. Summed over the polar modes, α is 1.82, and with a mean phonon of 41 meV the length √(ħ/2mω) is 10.5 Å. The polaron is bound by 76.5 meV, and its mass is 1.1. With the band's anisotropy, the coupling is taken to add to the polaron's mass as α = 2.06 would in a round band. By direction and band, the masses run from about 0.44 to 1.4 or more, so one mass stands for them only roughly.", "The remaining notes are on the crystal's structure and ground state.", "Another structure of this formula, one from the Materials Project in space group Fd-3m, lies 9 meV per atom below the crystal."]}, "run_times": {"this_property": ["r²SCAN DFPT Γ-point phonons, permittivity and Born charges with their ground state (14 atoms, 80 k-points, further k-points of its own for the field's response): 73 s on 16 vCPUs (Intel Xeon).", "r²SCAN single point with band energies, 2 runs (14 atoms, 40 k-points): 14 s (bands at 56 k-points) and 20 s (bands at 99 k-points) on 16 vCPUs (Intel Xeon).", "r²SCAN single point with band energies (14 atoms, 40 k-points, bands at 1 k-point): 13 s on 4 vCPUs (Intel Xeon).", "Together these used 29 vCPU-minutes."]}}